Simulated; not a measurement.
{"formula": "Pb2HgO2F2", "space_group": "C2/m", "property": "refractive index and optical absorption", "method": {"name": "r²SCAN by independent particles, moved to HSE06's gap, without excitons, local fields, phonons or spin–orbit coupling", "program": "dft", "known_error": "In our tests on 54 crystals with direct gaps over 1.2 eV, it missed the refractive index measured below the gap by 3% on average, while Abbe numbers were about a quarter too high, and absorption near the edge was often only half the measured."}, "notes": ["Local fields would lower the index and the absorption most for light polarised perpendicular to its layers. In our tests on four layered semiconductors, that index less the one within the layers was 0.2 to 0.6 too high, so a large birefringence may be half the real one, and a small one many times too small or of the wrong sign. If p, d or f levels of Pb and Hg form a band edge, spin–orbit coupling mixes them, which can shrink the spread between polarisations.", "The onsets share the error of HSE06's gap. In our tests on 150 semiconductors to which it gave 1 to 4 eV, HSE06 missed the measured gap by 0.3 eV on average, and was up to about 1 eV too narrow in ionic ones.", "In our tests on five halides of Tl or Pb, HSE06's gap with the coupling was 0.4 to 1.0 eV narrower than the measured one.", "Coordinates of k are in the reciprocal axes of the conventional cell.", "The remaining notes are on the crystal's structure and ground state.", "The gap in r²SCAN is typically 20 to 30% too narrow, by our tests.", "With spin–orbit coupling a gap in r²SCAN is usually too narrow, so it needn't be nearer the real one than the gap without."], "caution": "Some of these results are doubtful; see the notes after them.", "values": {"refractive_index_at_long_wavelengths": 2.06, "electronic_permittivity": 4.22, "refractive_index_at_589_nm": 2.12, "refractive_index_at_589_nm_by_polarisation": {"at 3° from c": 2.04, "along b": 2.11, "nearly perpendicular to the bc plane": 2.21}, "birefringence_at_long_wavelengths": 0.149, "birefringence_at_589_nm": 0.168, "abbe_number": 21, "onset_of_direct_absorption_at_1_per_μm_eV": 3.84, "onset_above_band_gap_eV": 0.24, "onset_of_direct_absorption_at_10_per_μm_eV": 4.29, "direct_absorption_at_589_nm_per_μm": 0, "efficiency_of_an_ideal_solar_cell_0.5_μm_thick_by_direct_absorption_percent": 0.2}, "structure": {"cell": {"a": 12.142, "b": 3.716, "c": 6.784, "beta": 122.18}, "sites": [["Pb", "4i", 0.194, 0, 0.7028], ["Hg", "2a", 0, 0, 0], ["O", "4i", 0.1839, 0, 0.0743], ["F", "4i", 0.3625, 0, 0.6362]], "relaxed_in": "r²SCAN", "starting_structure": "a calculated one from the Open Quantum Materials Database"}, "ground_state": {"method": "r²SCAN", "program": "dft", "energy_above_hull_meV_per_atom": 0, "magnetic_order": "none"}, "notes_on_the_results": {"notes": ["Every transition is moved up by 0.77 eV, which makes the least direct gap 3.83 eV, as in HSE06. The band gap in HSE06 is 3.61 eV, and without phonons nothing is absorbed between the two.", "The transition across r²SCAN's least direct gap, at a point near k = (0.6, 0, −0.48), is allowed: its Kane energy 2|p|²/m is 1.15 eV, as a mean over polarisations.", "Some polarisation reaches 1 per μm at 3.83 eV, and at 4.17 eV all of them do, a spread of 0.33 eV. The first polarisation lies nearly perpendicular to the ab plane and the last at 16° from a, 83° apart.", "Up to 11 eV, the mean ε₂, smoothed by 0.1 eV, has 5 peaks, of which the lowest in energy and the most prominent are 1.6 at 4.5 eV, 5.4 at 5.9 eV, 5.4 at 6.9 eV and 4.8 at 8.5 eV.", "Spin–orbit coupling, which is left out, narrows the least direct gap by 0.13 eV, and may move the onsets by as much.", "The remaining notes are on the crystal's structure and ground state.", "The crystal's relaxation moved far from the starting structure."]}, "run_times": {"this_property": ["HSE06 single point with band energies (7 atoms, 72 k-points, bands at 7 k-points): 12 s on 16 vCPUs (Intel Xeon).", "r²SCAN single point with independent-particle optics (7 atoms, 135 k-points, 64 bands, k·p interpolation between the k-points): 41 s on 4 vCPUs (Intel Xeon).", "r²SCAN single point with independent-particle optics (7 atoms, 135 k-points, 1 k-point for the optics, 13 empty bands): 24 s on 4 vCPUs (Intel Xeon).", "Together these used 7.5 vCPU-minutes."]}}